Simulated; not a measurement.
{"material": "amorphous SiO₂/largely crystalline HfO₂ with an oxide layer of 75% In and 25% Ca", "family": "dipole layers between amorphous silica and largely crystalline hafnia", "design": {"dopant": "Ca", "codopant": "In", "share": 75}, "added_cations_1e14_per_cm2": {"Ca": 1.81, "In": 5.44}, "method": "Learned potentials made this structure. NEP89 quenched the two films, and PET-MAD relaxed them, and then, with every mass set to 25 u, melted the middle of the stack at 5000 K, held it at 3200 K for 4.5 ps, cooled it to 1400 K in 9 ps and then to 100 K, and relaxed it. r²SCAN at 500 eV (PAW, Γ point, dipole correction) then relaxed it for up to 12 steps, towards 0.12 eV/Å. Atoms tagged 0 stayed where the potentials put them, and those tagged 2 moved as one body. The undoped stacks' and crystalline oxides' values were calculated beforehand in the DFT code, with the same PAW files. A threshold shift is the vacuum step of a blank, which is the same stack with a layer of HfO₂, less this stack's.", "check_against_measurements": "This method missed its check: for six elements, differences between mean shifts were 0.32 V off, where 0.25 was allowed and predicting no change gives 0.44. That supports a large change's direction, and not its size. The other quantities are unchecked. No measured shift was compared for Ca. No measured shift was compared for In.", "limits": "There is no silicon channel, gate metal or fixed charge, and the layer was put at the interface by hand. The potentials have no explicit long-range electrostatics. PET-MAD's energies favour large dipoles more than r²SCAN's do, so it probably exaggerates differences between layers. The slab's free faces can set its gap. The melt's height is fixed by an assumed volume for each oxide, which the added thickness mostly repeats.", "note": "This is one small glass. Its step scatters from glass to glass by 0.6 to 1.2 V, depending on the layer, so only the mean of many is a prediction. A state's shares are as the DFT code divides it among the atoms, and another division would give other shares.", "zero_of_the_shifts": "The blank only adds HfO₂ to HfO₂, which should shift nothing, yet its vacuum step lies 0.26 ± 0.05 V from that of the stack with no layer, for an unknown cause. So the zero of these shifts is unsure by about that much, and those from the blank were mostly more negative than the measured ones.", "threshold_shift_of_all_cells_V": {"mean": -0.485, "standard_error": 0.079, "cells": 127, "mean_from_the_stack_with_no_layer": -0.219}, "r2SCAN": {"vacuum_step_hafnia_less_silica_eV": -0.765, "slab_gap_eV": 2.735, "highest_filled_state_shares": {"O": 0.95, "Si": 0.0, "Hf": 0.05, "Ca": 0.0, "In": 0.0}, "lowest_empty_state_shares": {"O": 0.54, "Si": 0.02, "Hf": 0.03, "Ca": 0.02, "In": 0.39}, "threshold_shift_V": -0.862, "largest_force_left_eV_per_angstrom": 0.085, "dopants": {"Ca": {"effective_coordination_number": 5.3, "oxygen_bond_angstrom": 2.363, "share_of_its_oxygens_on_Si": 0.3, "share_of_its_oxygens_on_Hf": 0.6}, "In": {"effective_coordination_number": 4.27, "oxygen_bond_angstrom": 2.114, "share_of_its_oxygens_on_Si": 0.39, "share_of_its_oxygens_on_Hf": 0.56}}, "Si_O_Si_bridges": 44, "oxygens_on_one_Si": 8, "O_O_bonds": 0}, "structure_from_the_learned_potentials": {"cell_angstrom": [10.5, 10.5, 29.0], "elements": "O O O Si O Si Si Si O O O O O O Si O Si Si O O O O O O Si O Si O O Si Si Si O Si O O O Si Si O O O O O O O O Si O O O Si O Si O O O O O O Si O Si O Si O Si O Si O Si O O O O O O O Hf O O O O O O Hf Hf Hf O Hf O Hf O O Hf O O O O O O O O O O Hf O O Hf O O O O Hf O Hf Hf O O O O Hf O Hf O O Hf O O O Hf Hf O O Hf Hf Hf Hf O Hf Hf O O Hf Ca O O O In In In O Ca O O O O O In O In In O", "tags": "1010001111111110011110001100010101011111001110111010111000000010011100001121121121221222111112221212112112221122111122222121122111112122222122211111111111111111111", "positions_angstrom": [[3.596, 8.666, 11.317], [4.009, 0.845, 5.829], [1.381, 3.862, 12.345], [4.506, 9.771, 5.944], [3.148, 3.468, 6.296], [2.521, 4.906, 6.893], [3.21, 4.955, 9.833], [9.275, 2.965, 9.303], [5.079, 10.338, 12.661], [3.319, 6.222, 18.014], [8.807, 7.293, 12.752], [6.897, 8.541, 14.05], [1.708, 5.351, 10.235], [1.018, 7.476, 12.138], [6.351, 4.412, 13.782], [4.399, 2.02, 8.189], [7.486, 9.611, 6.135], [4.29, 2.15, 9.8], [2.256, 2.876, 14.752], [3.797, 0.801, 10.538], [6.364, 7.214, 11.62], [7.993, 0.663, 5.994], [10.472, 0.589, 6.378], [8.596, 8.468, 5.721], [4.583, 9.997, 11.165], [6.654, 5.145, 9.99], [9.773, 7.464, 6.277], [3.448, 8.718, 5.233], [9.188, 4.302, 8.406], [1.01, 3.028, 13.666], [3.411, 1.947, 6.891], [7.198, 7.291, 13.048], [0.634, 7.739, 5.387], [0.648, 4.41, 11.004], [2.069, 1.305, 7.55], [10.31, 3.789, 14.446], [9.62, 8.057, 10.373], [9.99, 7.085, 11.654], [1.967, 8.597, 11.367], [8.204, 3.0, 10.472], [2.666, 6.396, 6.185], [0.243, 10.16, 8.774], [10.347, 9.498, 14.074], [3.321, 3.383, 10.198], [1.596, 9.99, 12.126], [9.349, 5.873, 6.204], [5.704, 9.71, 9.976], [0.971, 10.47, 13.557], [1.592, 8.335, 9.803], [8.902, 1.745, 8.272], [5.742, 2.591, 10.317], [9.834, 4.478, 6.918], [4.278, 5.904, 10.586], [6.801, 3.707, 10.747], [0.189, 3.12, 10.106], [1.863, 9.152, 7.073], [10.144, 7.732, 7.854], [6.03, 9.548, 5.362], [9.42, 3.087, 6.112], [0.948, 4.583, 7.066], [9.185, 1.55, 6.672], [3.348, 5.159, 8.25], [5.762, 6.495, 10.254], [7.209, 9.273, 7.698], [2.166, 7.961, 5.958], [6.773, 3.913, 12.332], [0.112, 8.567, 9.17], [2.945, 1.967, 17.561], [1.078, 0.036, 7.434], [4.611, 9.432, 7.541], [5.838, 8.989, 8.496], [5.655, 7.423, 8.884], [0.612, 9.697, 18.038], [0.617, 5.955, 18.076], [1.624, 4.334, 23.715], [3.016, 4.201, 19.568], [8.266, 7.954, 19.925], [4.063, 0.825, 23.765], [9.659, 0.824, 18.394], [8.209, 4.264, 19.937], [1.659, 2.588, 21.758], [5.525, 2.605, 18.184], [1.623, 0.834, 23.712], [6.876, 7.829, 23.716], [0.5, 0.837, 20.057], [5.501, 4.328, 22.242], [0.253, 4.331, 22.24], [8.169, 6.077, 23.34], [0.551, 4.304, 20.111], [7.025, 2.561, 19.619], [5.79, 9.55, 18.068], [1.925, 6.064, 19.582], [9.256, 4.574, 16.574], [4.066, 4.327, 23.766], [5.5, 0.826, 22.243], [9.314, 0.83, 23.767], [3.242, 9.495, 17.93], [1.661, 9.579, 21.758], [10.008, 7.695, 16.351], [9.317, 4.329, 23.765], [8.546, 9.589, 17.958], [0.543, 7.823, 20.008], [9.632, 2.582, 21.95], [4.923, 0.737, 15.868], [8.645, 6.149, 18.365], [8.167, 9.577, 23.341], [9.637, 9.582, 21.952], [4.384, 2.577, 21.952], [7.129, 9.603, 19.619], [4.718, 4.411, 13.931], [6.911, 6.08, 21.756], [9.635, 6.08, 21.946], [5.844, 6.175, 18.149], [4.61, 4.53, 18.368], [5.734, 7.865, 20.088], [9.652, 4.332, 18.55], [8.166, 2.579, 23.342], [4.386, 9.576, 21.95], [6.912, 9.574, 21.759], [6.876, 4.331, 23.712], [1.625, 7.828, 23.709], [4.51, 0.729, 18.219], [1.662, 6.076, 21.753], [9.73, 7.853, 18.397], [3.06, 7.855, 19.872], [4.386, 6.077, 21.949], [0.25, 0.833, 22.242], [5.732, 0.799, 20.026], [3.088, 0.81, 19.793], [5.759, 4.369, 20.106], [1.932, 9.585, 19.609], [1.887, 2.484, 19.579], [9.317, 7.827, 23.762], [8.254, 0.835, 19.858], [0.253, 7.828, 22.237], [5.504, 7.826, 22.242], [2.917, 6.076, 23.338], [2.916, 2.578, 23.341], [4.066, 7.826, 23.766], [7.173, 6.147, 19.702], [2.917, 9.576, 23.34], [6.909, 2.577, 21.759], [6.873, 0.828, 23.712], [4.509, 7.876, 18.401], [1.738, 8.588, 15.999], [8.388, 2.545, 18.009], [6.855, 3.31, 14.89], [0.479, 2.578, 18.094], [0.154, 5.75, 15.763], [3.824, 5.941, 15.261], [1.431, 1.53, 16.224], [9.791, 1.087, 16.185], [8.741, 9.304, 15.428], [6.866, 5.946, 13.954], [0.498, 1.526, 13.325], [9.953, 5.476, 11.337], [1.881, 6.462, 15.061], [4.257, 4.305, 16.43], [4.43, 2.642, 15.267], [4.24, 7.957, 15.712], [8.736, 2.85, 15.67], [5.036, 9.539, 14.554], [2.088, 0.022, 14.815]]}, "structure_after_r2SCAN": {"cell_angstrom": [10.5, 10.5, 29.0], "elements": "O O O Si O Si Si Si O O O O O O Si O Si Si O O O O O O Si O Si O O Si Si Si O Si O O O Si Si O O O O O O O O Si O O O Si O Si O O O O O O Si O Si O Si O Si O Si O Si O O O O O O O Hf O O O O O O Hf Hf Hf O Hf O Hf O O Hf O O O O O O O O O O Hf O O Hf O O O O Hf O Hf Hf O O O O Hf O Hf O O Hf O O O Hf Hf O O Hf Hf Hf Hf O Hf Hf O O Hf Ca O O O In In In O Ca O O O O O In O In In O", "tags": "1010001111111110011110001100010101011111001110111010111000000010011100001121121121221222111112221212112112221122111122222121122111112122222122211111111111111111111", "positions_angstrom": [[3.563, 8.636, 11.288], [4.009, 0.845, 5.829], [1.312, 3.966, 12.251], [4.506, 9.771, 5.944], [3.148, 3.468, 6.296], [2.521, 4.906, 6.893], [3.166, 4.946, 9.821], [9.244, 2.962, 9.295], [4.97, 10.392, 12.599], [2.949, 6.174, 17.605], [8.737, 7.255, 12.738], [6.723, 8.543, 13.885], [1.653, 5.373, 10.132], [0.979, 7.463, 12.067], [6.123, 4.471, 13.616], [4.399, 2.02, 8.189], [7.486, 9.611, 6.135], [4.228, 2.132, 9.792], [2.044, 2.834, 14.521], [3.697, 0.764, 10.459], [6.356, 7.132, 11.528], [7.993, 0.663, 5.994], [10.472, 0.589, 6.378], [8.596, 8.468, 5.721], [4.517, 9.996, 11.111], [6.537, 5.064, 9.813], [9.773, 7.464, 6.277], [3.448, 8.718, 5.233], [9.188, 4.302, 8.406], [0.827, 3.011, 13.439], [3.411, 1.947, 6.891], [7.106, 7.25, 12.984], [0.634, 7.739, 5.387], [0.574, 4.475, 10.912], [2.069, 1.305, 7.55], [10.061, 3.7, 14.167], [9.587, 8.135, 10.37], [9.926, 7.12, 11.622], [1.934, 8.553, 11.263], [8.139, 2.979, 10.426], [2.666, 6.396, 6.185], [0.243, 10.16, 8.774], [10.226, 9.494, 13.782], [3.264, 3.373, 10.179], [1.501, 9.989, 11.872], [9.349, 5.873, 6.204], [5.677, 9.719, 9.962], [0.836, 10.489, 13.27], [1.584, 8.251, 9.709], [8.902, 1.745, 8.272], [5.67, 2.523, 10.378], [9.834, 4.478, 6.918], [4.229, 5.893, 10.579], [6.732, 3.686, 10.664], [0.148, 3.124, 10.094], [1.863, 9.152, 7.073], [10.144, 7.732, 7.854], [6.03, 9.548, 5.362], [9.42, 3.087, 6.112], [0.948, 4.583, 7.066], [9.185, 1.55, 6.672], [3.348, 5.159, 8.25], [5.72, 6.434, 10.188], [7.209, 9.273, 7.698], [2.166, 7.961, 5.958], [6.741, 4.059, 12.21], [0.093, 8.574, 9.155], [2.617, 1.974, 17.276], [1.078, 0.036, 7.434], [4.611, 9.432, 7.541], [5.838, 8.989, 8.496], [5.655, 7.423, 8.884], [0.269, 9.69, 17.627], [0.255, 5.923, 17.665], [1.249, 4.313, 23.301], [2.65, 4.185, 19.204], [7.901, 7.938, 19.528], [3.688, 0.804, 23.351], [9.306, 0.793, 18.018], [7.845, 4.236, 19.523], [1.284, 2.566, 21.345], [5.186, 2.59, 17.801], [1.248, 0.813, 23.298], [6.5, 7.807, 23.302], [0.132, 0.822, 19.649], [5.125, 4.307, 21.828], [-0.123, 4.309, 21.826], [7.794, 6.056, 22.926], [0.176, 4.289, 19.701], [6.676, 2.541, 19.217], [5.442, 9.513, 17.649], [1.561, 6.037, 19.173], [8.855, 4.587, 16.174], [3.69, 4.306, 23.352], [5.125, 0.805, 21.829], [8.938, 0.809, 23.354], [2.886, 9.5, 17.536], [1.286, 9.557, 21.344], [9.664, 7.686, 15.972], [8.941, 4.308, 23.352], [8.195, 9.572, 17.562], [0.178, 7.803, 19.598], [9.257, 2.56, 21.536], [4.649, 0.729, 15.623], [8.284, 6.134, 17.983], [7.792, 9.556, 22.927], [9.262, 9.561, 21.538], [4.009, 2.556, 21.538], [6.762, 9.572, 19.21], [4.493, 4.498, 13.597], [6.535, 6.058, 21.343], [9.26, 6.058, 21.532], [5.477, 6.13, 17.741], [4.242, 4.496, 17.998], [5.368, 7.842, 19.663], [9.288, 4.32, 18.144], [7.791, 2.558, 22.929], [4.01, 9.555, 21.536], [6.536, 9.552, 21.345], [6.5, 4.31, 23.299], [1.25, 7.806, 23.295], [4.165, 0.706, 17.861], [1.286, 6.054, 21.34], [9.358, 7.828, 18.01], [2.695, 7.828, 19.436], [4.011, 6.055, 21.536], [-0.126, 0.811, 21.828], [5.374, 0.765, 19.622], [2.725, 0.775, 19.453], [5.399, 4.351, 19.707], [1.584, 9.562, 19.211], [1.54, 2.462, 19.198], [8.942, 7.806, 23.348], [7.89, 0.812, 19.461], [-0.123, 7.807, 21.824], [5.128, 7.805, 21.829], [2.541, 6.055, 22.924], [2.54, 2.557, 22.927], [3.69, 7.805, 23.352], [6.794, 6.128, 19.294], [2.542, 9.554, 22.926], [6.534, 2.556, 21.346], [6.497, 0.806, 23.299], [4.147, 7.843, 17.949], [1.376, 8.574, 15.637], [8.05, 2.51, 17.607], [6.49, 3.253, 14.663], [0.137, 2.567, 17.687], [-0.224, 5.748, 15.368], [3.467, 5.901, 14.946], [1.136, 1.501, 15.936], [9.488, 1.044, 15.812], [8.535, 9.387, 15.089], [6.723, 5.952, 13.92], [0.362, 1.527, 12.976], [9.872, 5.531, 11.22], [1.543, 6.446, 14.739], [3.914, 4.255, 16.067], [4.224, 2.613, 14.934], [3.964, 7.889, 15.491], [8.427, 2.804, 15.34], [4.826, 9.485, 14.435], [1.916, 0.039, 14.542]]}, "run_times": ["melt and quench of 2 cells with the learned potential PET-MAD, 64 runs (163 atoms): 2,152 to 5,158 s each on 4 vCPUs (AMD EPYC, Intel Xeon).", "r²SCAN relaxation, 127 runs (163 atoms): 127 to 1,056 s each on 16 vCPUs (AMD EPYC, Intel Xeon).", "HSE06 single point, 4 runs (163 atoms): 449 to 488 s each on 16 vCPUs (AMD EPYC)."]}